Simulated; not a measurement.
{"formula": "MgPdCuAl", "space_group": "F-43m", "property": "Bader charges", "method": {"name": "r²SCAN, with Bader's analysis of the density", "program": "our DFT code", "known_error": "In our tests on over 100 crystals, our DFT code's and VASP's mean charges of an element differed by 0.01 e in the median, and by about 0.3 e at most, in perchlorates, where our DFT code's match a calculation with all the electrons."}, "notes": ["A Bader charge is not an oxidation state: in a salt it's usually smaller, and in an alloy it also counts how the atoms share the space.", "Our own script averages the atoms' charges, and gives any maximum of the density on a bond between two like atoms of a non-metal or metalloid to those atoms.", "Electrons between the atoms, as in an electride, count as an atom's unless the density has a maximum there."], "values": {"mean_charges_e": {"Mg": 1.6, "Pd": -2.0, "Cu": -0.9, "Al": 1.3}, "mean_basin_volumes_Å3": {"Mg": 5.2, "Pd": 25.0, "Cu": 17.8, "Al": 9.6}}, "structure": {"cell": {"a": 6.128}, "sites": [["Mg", "4a", 0, 0, 0], ["Pd", "4c", 0.25, 0.25, 0.25], ["Cu", "4d", 0.75, 0.75, 0.75], ["Al", "4b", 0.5, 0.5, 0.5]], "relaxed_in": "r²SCAN", "starting_structure": "a calculated one from the Open Quantum Materials Database"}, "ground_state": {"method": "r²SCAN", "program": "our DFT code", "energy_above_hull_meV_per_atom": 35, "magnetic_order": "none"}, "run_times": {"this_property": ["Our DFT code, r²SCAN single point with Bader charges (4 atoms, 15×15×15 k-mesh): 20 s on 4 vCPUs (Intel Xeon)."]}}